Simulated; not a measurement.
{"formula": "Co3Ga2Ge", "space_group": "Cmmm", "property": "relaxed structure and formation energy", "method": {"name": "r²SCAN", "program": "dft", "known_error": "On magnetic metals in our tests, it missed measured formation enthalpies by 0.08 eV per atom and volumes by 2% on average. Its competing phases and elements may have used one too. Put on one zero, their energies agreed within 0.13 meV per atom in nine of ten, but about one magnetic run in fifty ended in another state."}, "notes": ["A learned potential took the relaxation's first steps, and DFT finished it. No distortion of lower symmetry was looked for, except any that an order of spins or orbitals brings, so the crystal may be unstable against one.", "The hull is built from a list of measured and predicted phases of these elements, in the same method. Most of those were relaxed by a learned potential and then loosely by DFT, which in a few left the potential's cell as it was.", "In our tests the cohesive energies of 22 transition metals missed by 0.4 eV per atom on average, and a compound carries its elements' errors in proportion.", "The states at the Fermi level are averaged over about 0.1 eV.", "A label such as Co1 counts that element's sites, in the structure's order.", "The formation energy is relative to ferromagnetic fcc Co (lower in r²SCAN than its usual form), α-Ga and diamond Ge.", "Our list of phases has no other structure of this formula, so none was compared.", "r²SCAN puts the magnetic metals Cr, Fe and Co too low in energy beside many of their compounds, so one that has been made can seem unstable, most of all where that element is among its competing phases. In our tests, the formation energies of CoSb, Co₂P, Zr₂Co, HfCo₂, FeGe, FeSi and Cr₃Si lay about 0.1 to 0.2 eV per atom above measured ones, but those of Pt's alloys with Cr or Fe (CrPt₃, FePt, FePt₃ and Fe₃Pt) lay about as far below.", "r²SCAN can give a metal moments that are too large, or that the real one lacks, and can choose the wrong order."], "structure": {"cell": {"a": 4.045, "b": 12.151, "c": 2.857}, "sites": [["Co", "2a", 0, 0, 0], ["Co", "4i", 0, 0.3396, 0], ["Ga", "4j", 0, 0.1706, 0.5], ["Ge", "2c", 0.5, 0, 0.5]], "relaxed_in": "r²SCAN", "before_relaxation": {"source": "a calculated one from the Alexandria database", "space_group": "Cmmm", "cell": {"a": 4.091, "b": 12.288, "c": 2.889}, "sites": [["Co", "2a", 0, 0, 0], ["Co", "4i", 0, 0.3397, 0], ["Ga", "4j", 0, 0.1705, 0.5], ["Ge", "2c", 0.5, 0, 0.5]]}}, "values": {"formation_energy_eV_per_atom": -0.105, "energy_above_hull_meV_per_atom": 56, "cohesive_energy_eV_per_atom": 4.06, "band_gap_eV": 0.0, "states_at_fermi_level_per_eV_per_atom": 0.34, "unenhanced_sommerfeld_coefficient_mJ_per_K2_per_mol_of_atoms": 0.79, "density_g_per_cm3": 9.2, "volume_Å3_per_atom": 11.7, "magnetic_order": "ferromagnetic", "kind_of_order_is_decided_in_this_method": true, "net_moment_μB_per_formula_unit": 1.93, "dimensions_of_bonding": 3, "is_polar": false, "nearest_neighbours_Å": {"Co–Ge": 2.42, "Co–Ga": 2.48}, "neighbours": {"Co1": "4 Ge at 2.48 Å, 4 Ga at 2.52 Å and 6 Co (4 at 2.81 and 2 at 2.86 Å)", "Co2": "2 Ge at 2.42 Å, 6 Ga (4 at 2.48 and 2 at 2.50 Å) and 4 Co (2 at 2.81 and 2 at 2.86 Å)", "Ga": "8 Co (4 at 2.48, 2 at 2.50 and 2 at 2.52 Å), 4 Ga (2 at 2.79 and 2 at 2.86 Å) and 2 Ge at 2.90 Å", "Ge": "8 Co (4 at 2.42 and 4 at 2.48 Å), 2 Ge at 2.86 Å and 4 Ga at 2.90 Å"}, "lowest_mixture_of_other_formulas": [{"formula": "CoGa", "space_group": "Pm-3m", "share_of_atoms": 0.667, "formation_energy_eV_per_atom": -0.189, "structure_is_from": "the Materials Project"}, {"formula": "CoGe", "space_group": "Pnma", "share_of_atoms": 0.333, "formation_energy_eV_per_atom": -0.104, "structure_is_by_analogy": true}], "energy_above_that_mixture_meV_per_atom": 56}, "notes_on_the_results": {"notes": ["The relaxed crystal is itself among the listed phases, one from Alexandria."]}, "run_times": {"relaxation_and_ground_state": ["The learned potential PET-OMat, first guess at the structure, which DFT may not use (6 atoms): 6 s on 4 vCPUs (AMD EPYC).", "r²SCAN single point, 7 runs (6 atoms): from 7 s (120 k-points, spin-polarised) to 25 s (1,188 k-points, spin-polarised) on 4 vCPUs (AMD EPYC), summing to 1.8 min.", "r²SCAN single point, 7 runs (spin-polarised): from 6 s (12 atoms, 320 k-points, light settings) to 18 s (12 atoms, 576 k-points) on 16 vCPUs (AMD EPYC), summing to 72 s.", "r²SCAN relaxation, 2 runs (spin-polarised): 11 s (6 atoms, 486 k-points, 6 steps) and 21 s (12 atoms, 270 k-points, 8 steps) on 16 vCPUs (AMD EPYC).", "r²SCAN single point (6 atoms, 640 k-points, spin-polarised, light settings): 3.6 min on 4 vCPUs (AMD EPYC).", "r²SCAN single point, 5 runs (12 atoms, spin-polarised, light settings): from 14 s to 81 s (both of those: 320 k-points) on 16 vCPUs, summing to 4.1 min.", "r²SCAN single point with band energies (6 atoms, 1,152 k-points, bands at 472 k-points, spin-polarised): 13 s on 16 vCPUs (AMD EPYC).", "Together these used 2.0 vCPU-hours."]}}